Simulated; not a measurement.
{"formula": "MgHgSe2", "space_group": "Pmn2_1", "property": "band gap", "method": {"name": "HSE06, without phonons or spin–orbit coupling, but for the values that name the coupling", "program": "dft", "known_error": "In our tests on 150 semiconductors to which it gave 1 to 4 eV, HSE06 missed the measured gap by 0.3 eV on average, and was up to about 1 eV too narrow in ionic ones."}, "notes": ["The change that spin–orbit coupling makes to the gap is from HSE06 made self-consistent with it.", "Coordinates of k are in the reciprocal axes of the conventional cell."], "values": {"band_gap_eV": 1.32, "gap_type": "indirect", "valence_top_at": "zone-boundary point k = (0, 0.5, 0)", "conduction_bottom_at": "Γ", "least_direct_gap_eV": 1.36, "least_direct_gap_at": "Γ", "band_gap_with_spin_orbit_eV": 1.29, "gap_type_with_spin_orbit": "direct, or nearly so", "least_direct_gap_with_spin_orbit_eV": 1.29}, "structure": {"cell": {"a": 4.28, "b": 8.49, "c": 6.04}, "sites": [["Mg", "2a", 0, 0.1226, 0], ["Hg", "2a", 0, 0.6329, 0.0058], ["Se", "2a", 0, 0.3696, 0.2439], ["Se", "2a", 0, 0.8865, 0.266]], "relaxed_in": "r²SCAN+rVV10", "starting_structure": "a calculated one from the Alexandria database"}, "ground_state": {"method": "r²SCAN+rVV10", "program": "dft", "energy_above_hull_meV_per_atom": 35, "band_gap_eV": 0.86, "band_gap_with_spin_orbit_eV": 0.84, "magnetic_order": "none"}, "run_times": {"this_property": ["HSE06 single point with band energies, 2 runs (8 atoms, bands at 1 k-point): 11 s (16 k-points) and 29 s (108 k-points) on 16 vCPUs (AMD EPYC).", "HSE06+SOC single point with band energies (8 atoms, 16 k-points, bands at 1 k-point): 82 s on 16 vCPUs (AMD EPYC).", "Together these used 33 vCPU-minutes."]}}